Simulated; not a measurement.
{"formula": "La2PdO4", "space_group": "P4/ncc", "property": "relaxed structure and formation energy", "method": {"name": "r²SCAN", "program": "dft", "known_error": "On oxides and halides in our tests, it missed measured formation enthalpies by 0.07 eV per atom and volumes by 1% on average. Its competing phases and elements may have used any of our builds. Put on one zero, their energies agreed within 0.13 meV per atom in nine of ten, but about one magnetic run in fifty ended in another state."}, "notes": ["A learned potential took the relaxation's first steps, and DFT finished it. No distortion of lower symmetry was looked for, except any that an order of spins or orbitals brings, so the crystal may be unstable against one.", "The hull is built from a list of measured and predicted phases of these elements, in the same method. Most of those were relaxed by a learned potential and then loosely by DFT, which in a few left the potential's cell as it was.", "In our tests the cohesive energies of 22 transition metals missed by 0.4 eV per atom on average, and a compound carries its elements' errors in proportion.", "The formation energy is relative to double hcp La, fcc Pd (ferromagnetic in r²SCAN, unlike the real metal; the moments lower that metal by about 10 meV per Pd atom) and O₂ molecules.", "In our tests on compounds of Rh, Ir, Pd, Pt or Au with oxygen or a halogen, the gap in r²SCAN was typically 30 to 50% narrower than HSE06's, which may itself be too wide."], "structure": {"origin_choice": 2, "cell": {"a": 8.177, "c": 6.742}, "sites": [["La", "8f", 0.0708, 0.9292, 0.25], ["Pd", "4c", 0.25, 0.25, 0.062], ["O", "16g", 0.0091, 0.1796, 0.0735]], "relaxed_in": "r²SCAN", "before_relaxation": {"source": "a calculated one from the Open Quantum Materials Database", "space_group": "P4/ncc", "origin_choice": 2, "cell": {"a": 8.231, "c": 6.56}, "sites": [["La", "8f", 0.0731, 0.9269, 0.25], ["Pd", "4c", 0.25, 0.25, 0.0655], ["O", "16g", 0.0085, 0.1779, 0.0781]]}}, "values": {"formation_energy_eV_per_atom": -2.823, "energy_above_hull_meV_per_atom": 38, "cohesive_energy_eV_per_atom": 6.16, "band_gap_eV": 1.93, "gap_is_direct": true, "least_direct_gap_eV": 1.93, "density_g_per_cm3": 6.6, "volume_Å3_per_atom": 16.1, "magnetic_order": "none", "dimensions_of_bonding": 3, "is_polar": false, "nearest_neighbours_Å": {"Pd–O": 2.05, "La–O": 2.42}, "neighbours": {"La": "6 O (2 at 2.42, 2 at 2.44 and 2 at 2.45 Å)", "Pd": "4 O at 2.05 Å [PdO₄ square]", "O": "1 Pd at 2.05 Å and 3 La (1 at 2.42, 1 at 2.44 and 1 at 2.45 Å)"}, "shortest_distances_of_other_pairs_Å": {"La–Pd": 3.26, "Pd–Pd": 3.37, "La–La": 3.75}, "lowest_mixture_of_other_formulas": [{"formula": "La4PdO7", "space_group": "P-1", "share_of_atoms": 0.571, "formation_energy_eV_per_atom": -3.205, "structure_is_by_analogy": true}, {"formula": "La2Pd2O5", "space_group": "P4_2/m", "share_of_atoms": 0.429, "formation_energy_eV_per_atom": -2.401, "structure_is_from": "the Materials Project"}], "energy_above_that_mixture_meV_per_atom": 38}, "measured": ["Measured on La2PdO4 (I4/mmm): density 7.177 g/cm³ (powder, X-ray).", "Measured on La2PdO4 (I4/mmm): volume 14.82 Å³/atom (diffraction)."], "notes_on_the_results": {"notes": ["Through its 6 O, La shares edges with 2 La and 2 Pd, and corners with 8 La (La–O–La 121 to 132°) and 2 Pd. Through its 4 O, Pd shares edges with 4 La, and corners with 4 La.", "Another structure of this formula, one from Alexandria in space group Cmce, lies 13 meV per atom below the crystal. That structure has a formation energy of −2.836 eV per atom and 15.1 Å³ per atom, and is listed with 14 atoms in its primitive cell. On its own mesh of k-points, that structure's gap is 0.4 eV in r²SCAN (a full calculation, which looks between those k-points, may find it up to 1 eV narrower, or closed).", "The La₄PdO₇ in the mixture lies 6 meV per atom below a measured form, which is in space group C2/m (COD 1000484).", "Another structure of this formula, a measured one (COD 1000483) in space group I4/mmm, lies 5 meV per atom above the crystal, which counts as a tie, and its volume is about 8% smaller.", "No moments survive from a start with parallel spins.", "The band gap is direct, at Γ. The conduction bands are as low at a point near k = (0, 0, 0.29), to within 0.01 eV. Here k is in the reciprocal axes of the conventional cell."]}, "run_times": {"relaxation_and_ground_state": ["The learned potential PET-MAD, first guess at the structure, which DFT may not use (28 atoms): 11 s on 4 vCPUs (AMD EPYC).", "r²SCAN single point, 2 runs (28 atoms): 22 s (24 k-points, spin-polarised) and 23 s (96 k-points) on 4 vCPUs (AMD EPYC).", "r²SCAN relaxation (28 atoms, 24 k-points, 5 steps): 12 s on 16 vCPUs (AMD EPYC).", "r²SCAN single point with band energies (28 atoms, 24 k-points, bands at 35 k-points): 16 s on 16 vCPUs (AMD EPYC).", "r²SCAN single point with band energies (28 atoms, 24 k-points, bands at 13 k-points): 21 s on 4 vCPUs (AMD EPYC).", "Together these used 13 vCPU-minutes."]}}